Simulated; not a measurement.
{"formula": "C4H11Br2N", "space_group": "Pnma", "property": "orbital make-up of the electronic states", "method": {"name": "r²SCAN+rVV10, with Löwdin's projections of the states", "program": "our DFT code", "known_error": "In our tests on 61 crystals, our DFT code and VASP agreed within 0.05 eV on a centre and 1 point on a share nine times in ten, but another choice of orbitals often changes a share by 10 to 60% of itself, and typically moves a centre by 0.1 eV, or by 0.3 for an early metal's d and 0.7 for a metal's p."}, "notes": ["Our DFT code projects the states on free atoms' orbitals, made orthogonal by Löwdin's method, and our own script averages over energy, so counts and shares are approximate.", "A shell's centre is the mean energy of the middle 80% of its filled states, over all its element's atoms, and its marks are the means around their 10% and 90% points. Its count includes its share of the bonds, so a formally empty shell has one too.", "What a shell has below the lowest energy that is counted, as in the 2s bands of N, O and F, is left out, so its count can be short.", "Energies are from the valence-band top, and states are counted down to −12 eV. A shell may have gaps between its marks, so its centre is a mean and needn't be a level. Weight in a distant band can pull a mark far out, and the centre too.", "The shares of the highest filled and the lowest empty state are means over any states that are degenerate with them. Those within 0.3 eV can differ, since a flatter band nearby can outweigh that state.", "The rest of the states lies in shells that aren't named, such as most elements' outer s, or in no orbital, as between the atoms.", "These states are calculated without spin–orbit coupling, which would split Br 4p.", "The remaining notes are on the crystal's structure and ground state.", "In a crystal of molecules, the gap in r²SCAN+rVV10 was typically 35 to 45% narrower than by G₀W₀ in our tests."], "values": {"filled_shells": {"C 2p": {"electrons_per_atom": 3.0, "centre_eV": -5.38, "lower_mark_eV": -7.9, "upper_mark_eV": -4.0}, "H 1s": {"electrons_per_atom": 0.6, "centre_eV": -5.45, "lower_mark_eV": -9.0, "upper_mark_eV": -4.1}, "N 2p": {"electrons_per_atom": 2.3, "centre_eV": -6.31, "lower_mark_eV": -7.9, "upper_mark_eV": -4.0}, "Br 4p": {"electrons_per_atom": 5.4, "centre_eV": -1.03, "lower_mark_eV": -3.8, "upper_mark_eV": -0.1}}, "shares_within_0.3_eV_of_the_valence_band_top_percent": {"Br 4p": 93, "C 2p": 4, "H 1s": 1, "the rest": 2}, "shares_within_0.3_eV_of_the_conduction_band_bottom_percent": {"Br 4p": 37, "C 2p": 31, "H 1s": 5, "N 2p": 1, "the rest": 26}, "shares_of_the_highest_filled_state_percent": {"Br 4p": 94, "C 2p": 4, "N 2p": 1, "the rest": 1}, "shares_of_the_lowest_empty_state_percent": {"Br 4p": 33, "C 2p": 29, "H 1s": 8, "N 2p": 1, "the rest": 29}}, "structure": {"cell": {"a": 19.437, "b": 6.913, "c": 5.617}, "sites": [["C", "4c", 0.0408, 0.25, 0.1443], ["C", "4c", 0.1631, 0.25, 0.1861], ["C", "8d", 0.1092, 0.0738, 0.8505], ["H", "4c", -0.0013, 0.25, 0.0158], ["H", "8d", 0.0397, 0.1199, 0.2537], ["H", "8d", 0.0649, 0.079, 0.7325], ["H", "8d", 0.1073, 0.5535, 0.9647], ["H", "8d", 0.1567, 0.0754, 0.7484], ["H", "8d", 0.1577, 0.1184, 0.2912], ["N", "4c", 0.1069, 0.25, 0.0046], ["Br", "4c", 0.2552, 0.25, 0.0503], ["Br", "4c", 0.4179, 0.25, 0.884]], "relaxed_in": "r²SCAN+rVV10", "starting_structure": "a measured one from the Crystallography Open Database"}, "ground_state": {"method": "r²SCAN+rVV10", "program": "our DFT code", "energy_above_hull_meV_per_atom": 135, "magnetic_order": "none"}, "run_times": {"this_property": ["Our DFT code, r²SCAN+rVV10 single point with density of states (72 atoms, 60 k-points, 240-point k-mesh for the density of states): 46 s on 16 vCPUs (AMD EPYC)."]}}